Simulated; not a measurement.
{"formula": "BaSnS2", "space_group": "P2_1/c", "property": "relaxed structure and ground state", "method": {"name": "optB86b-vdW", "program": "VASP 6.6.1", "in_general": "The crystal is relaxed with density functional theory in VASP, a plane-wave PAW code, using optB86b-vdW, a nonlocal van der Waals functional, with spin. DFT starts from a learned potential's guess (PET-MAD or PET-OMat) where that lies near the starting structure, and from the starting structure too where the guess goes far. A few collinear magnetic orders are tried wherever a moment survives, and the relaxation keeps the starting symmetry unless such an order lowers it. All this is at 0 K, for perfectly ordered crystals, without zero-point energy, spin–orbit coupling or a Hubbard U. VASP gives the energies, forces and stresses, and our own optimiser moves the atoms and the cell, with the stress corrected for the finite cutoff."}, "values": {"volume_Å3_per_atom": 28.66, "density_g_per_cm3": 4.64, "formation_energy_eV_per_atom": -1.422, "band_gap_eV": 1.73, "least_direct_gap_eV": 1.82, "magnetic_order": "none"}, "structure": {"cell": {"a": 6.099, "b": 12.125, "c": 6.246, "beta": 96.89}, "sites": [["Ba", "4e", 0.061, 0.1201, 0.2629], ["Sn", "4e", 0.4565, 0.6303, 0.6964], ["S", "4e", 0.1214, 0.1244, 0.7694], ["S", "4e", 0.4274, 0.6579, 0.1118]], "relaxed_in": "optB86b-vdW", "starting_structure": "a measured one from the Crystallography Open Database", "before_relaxation": {"space_group": "P2_1/c", "cell": {"a": 6.085, "b": 12.14, "c": 6.236, "beta": 97.06}, "sites": [["Ba", "4e", 0.0567, 0.1204, 0.2589], ["Sn", "4e", 0.4588, 0.6307, 0.6982], ["S", "4e", 0.1249, 0.1239, 0.7668], ["S", "4e", 0.4301, 0.6619, 0.1084]]}}, "measured": ["Measured at an unlisted temperature: a = 6.085 Å, b = 12.140 Å, c = 6.236 Å and β = 97.06° (Iglesias and Steinfink, Acta Crystallographica B 29, 1480, 1973; COD 2106986). The relaxed volume is 0.3% larger. In the measured cell, the relaxed fractional coordinates put every atom within 0.06 Å of its measured place."], "notes_on_the_results": {"notes": ["Relaxed BaSnS₂: space group P2_1/c, 16 atoms in the primitive cell, 28.66 Å³ per atom, 4.64 g/cm³", "Neighbours: Ba has 6 S at 3.12 to 3.20 Å. Sn has 3 S (1 at 2.56, 1 at 2.62 and 1 at 2.64 Å) [SnS₃ trigonal pyramid]. S1 has 1 Sn at 2.56 Å and 4 Ba at 3.12 to 3.16 Å. S2 has 2 Sn at 2.62 and 2.64 Å (108° apart) and 2 Ba at 3.16 and 3.20 Å. The shortest Ba–Sn distance is 3.93 Å.", "Formation energy: −1.422 eV per atom, from bcc Ba (space group Im-3m), white Sn (space group I4_1/amd; optB86b-vdW puts this form 23 meV per atom lower than grey Sn) and orthorhombic S₈ (space group Fddd).", "Magnetism: no moments survive from a start with parallel spins.", "Band gap (optB86b-vdW): 1.73 eV, indirect, from a point near k = (0.46, 0, −0.36) to a point near k = (0.36, 0, 0.39). At their nearest, the two edges' k-points lie 0.19 Å⁻¹ apart. The least direct gap is 1.82 eV, at a point near k = (0.52, 0, −0.36). Here k is in the reciprocal axes of the conventional cell."]}, "run_times": {"this_calculation": ["VASP, optB86b-vdW single point, 2 runs (16 atoms): 85 s (48 k-points) and 2.0 min (12 k-points, spin-polarised, light settings) on 32 vCPUs.", "The learned potential PET-OMat, finite-difference Hessian to precondition DFT's relaxation, 2 runs (16 atoms): 10 to 11 s each on 4 vCPUs (AMD EPYC).", "VASP, optB86b-vdW relaxation, 2 runs (16 atoms): 3.0 min (12 k-points, 5 steps) and 5.0 min (48 k-points, 3 steps) on 32 vCPUs (AMD EPYC).", "VASP, optB86b-vdW single point with band energies (16 atoms, 20 k-points, bands at 183 k-points): 11 min on 32 vCPUs (AMD EPYC).", "Together these used 12 vCPU-hours."]}}